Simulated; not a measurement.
{"material": "amorphous ZrSiO₄", "defect": "As in place of Si", "method": "These results are calculated by density functional theory, in the hybrid HSE06 unless a key names another functional. The film is modelled by 6 periodic cells, with no surface, which were chosen from 8 for a low energy, a wide gap and few dangling bonds. First the learned potential PET-MAD-S 1.6 quenched them from the melt at about 70 K/ps, with springs to keep hot anions from pairing. r²SCAN then aged each by keeping whichever of over 100 local disturbances lowered it, and r²SCAN+rVV10 relaxed it to zero stress. Plain r²SCAN then relaxed its atoms once more. Each site is a random Si atom of a cell. The film only relaxes about the defect, and isn't melted or annealed with it, so an impurity that was there during growth may be bonded otherwise. Our plane-wave PAW DFT code relaxed each charge at fixed volume and spin, first in r²SCAN (500 eV) from distorted starts and from the neighbouring charges' structures, and then in HSE06 (450 eV) from the best of those, at Γ. Spin–orbit coupling and zero-point motion are left out. Charged cells have Kumagai and Oba's correction, and vertical levels that of Gake et al., both in our own code, with the film's dielectric constants from perturbation theory in r²SCAN, at Γ in one to three of its cells.", "known_error": "In our tests, mostly on vacancies, H and main-group guests in oxides and nitrides, a site's thermodynamic level in HSE06 moved by 0.05 eV in VASP at the same structures (root mean square), by 0.2 in a cell four times as large, and by 0.2 with 60% more starts, which moved a mean of six sites by 0.1. Most hardly moved, and a few by 1 eV or more. Those starts moved HSE06's vertical levels by 0.4 eV, and formation energies in both HSE06 and r²SCAN by 0.2, apart from two sites in Si₃N₄. Where we compared them, HSE06's gaps of such cells lay from about 1.5 eV under measured ones (SiO₂ and AlN) to about 1 over (Nb₂O₅), so whether a level near an edge is in a real film's gap isn't settled.", "check_against_measurements": "In HSE06, eleven vertical levels in amorphous oxides were 0.9 eV from measured absorption, photoemission and detrapping energies (root mean square), which misses our bar of 0.6, though an absorption also has the attraction that these leave out. The error in a change was 1.2 eV, against 2.1 for predicting none. HSE06's thermodynamic levels in two silicate glasses failed against redox potentials in melts: under 80% of pairs were in order, and changes were worse than predicting none. A melt compensates each charge and these cells don't, and the errors follow the defect's charge, by about 1 eV for each unit.", "definitions": "A level is the Fermi level at which two relaxed charges are equal in energy, whatever barrier lies between them. A vertical level keeps the atoms of its first charge, and has no attraction between electron and hole. Each method's edges are its own highest filled and lowest empty levels of the same cell with nothing added. They can be tail states, and they and the film's own traps can lie on the miscoordinated atoms that a fast quench leaves. U is the level at which a charge gains an electron less that at which it loses one. It is given only at sites where every carrier is on or beside the defect, and the spin on the As changes in both steps with no bond between anions made or broken, so its mean needn't be the difference of the mean levels. A carrier counts as spread if under about half of it lies in a sphere of 15 atoms' volume. So small a cell can't hold a shallow, hydrogen-like state. A state with no unpaired electron is spin-restricted. Each method has its own state of each charge, which is the lowest that it found, except that one with a spread carrier has to be 0.7 eV lower to count, and one with a carrier trapped elsewhere 0.5 eV. Charges that weren't tried can be lower, as the film itself can trap further carriers. A bond is any contact within 0.45 Å of the covalent radii's sum that no third atom bridges at over 80°. Formation energies have the Fermi level at the method's own valence edge, and exchange atoms with black As and Si. They leave out what the glass itself gained, where undoing the defect shows a gain. If the As held all the change, its formal valence would be the charge plus 4. An atom's spin or share is that in its Voronoi cell.", "charges_tried": ["+1", "0", "−1"], "site": "6 of 6", "place_angstrom": [7.61, 0.58, 5.95], "bonds_of_the_Si_that_was_there_in_r2scan": "O at 1.59, O at 1.59, O at 1.61, O at 1.64 Å", "the_host_cells_atoms_by_number_of_bonds_in_r2scan": {"O": {"2": 35, "3": 34, "4": 3}, "Si": {"4": 18}, "Zr": {"5": 2, "6": 10, "7": 6}}, "structure_before_relaxing_made_from_the_r2scan_host": {"lattice_angstrom": [[11.493, 0.127, -0.229], [0.129, 11.53, 0.532], [-0.223, 0.533, 11.874]], "positions_angstrom": {"O1": [0.69, 11.19, 5.48], "O2": [3.76, 3.92, 1.26], "O3": [10.2, 10.14, 3.83], "O4": [6.95, 8.45, 7.84], "O5": [6.27, 6.02, 8.61], "O6": [3.19, 11.39, 8.85], "O7": [3.93, 5.15, 7.48], "O8": [8.71, 8.94, 1.39], "O9": [8.44, 11.08, 5.5], "O10": [2.68, 10.1, 6.4], "O11": [10.08, 3.16, 7.82], "O12": [5.23, 7.72, 4.8], "O13": [10.98, 7.57, 9.25], "O14": [10.46, 5.07, 10.06], "O15": [11.54, 8.64, 5.4], "O16": [4.95, 1.86, 7.53], "O17": [3.82, 9.1, 10.24], "O18": [7.54, 11.36, 7.92], "O19": [10.24, 3.72, 0.63], "O20": [3.02, 7.05, 5.9], "O21": [3.48, 1.28, 5.2], "O22": [6.88, 4.84, 4.14], "O23": [6.75, 7.47, 2.42], "O24": [1.28, 9.05, 11.17], "O25": [6.57, 9.98, 9.75], "O26": [8.97, 4.36, 5.8], "O27": [11.13, 8.78, 13.45], "O28": [5.29, 3.03, 3.14], "O29": [2.55, 6.64, 0.9], "O30": [4.29, 5.33, 4.16], "O31": [8.18, 4.93, 10.75], "O32": [4.55, 6.66, 10.72], "O33": [1.39, 9.73, 3.57], "O34": [9.21, 3.63, 3.26], "O35": [4.28, 10.37, 4.34], "O36": [6.21, 10.03, 1.52], "O37": [0.1, 1.9, 9.8], "O38": [2.37, 0.59, 2.05], "O39": [9.17, 9.41, 8.63], "O40": [11.55, 9.71, 7.76], "O41": [2.96, 7.49, 3.36], "O42": [4.43, 7.83, 7.79], "O43": [8.82, 8.46, 5.57], "O44": [0.95, 11.07, 9.72], "O45": [5.23, 10.45, 7.42], "O46": [7.61, 9.39, 3.67], "O47": [5.19, 3.4, 5.66], "O48": [7.07, 6.38, 6.16], "O49": [8.57, 1.82, 6.14], "O50": [11.35, 6.31, 6.96], "O51": [7.18, 7.32, 10.57], "O52": [2.22, 6.84, 8.62], "O53": [2.78, 11.99, 0.08], "O54": [0.15, 0.36, 0.32], "O55": [9.56, 6.41, 0.81], "O56": [5.38, 3.83, 9.91], "O57": [4.55, 0.02, 10.54], "O58": [10.07, 11.45, 10.59], "O59": [1.4, 2.62, 0.62], "O60": [7.43, 3.57, 7.74], "O61": [6.29, 3.94, 0.83], "O62": [5.07, 1.53, 1.05], "O63": [3.18, 9.65, 1.08], "O64": [9.4, 2.46, 10.74], "O65": [1.08, 3.78, 8.33], "O66": [8.83, 6.71, 8.18], "O67": [0.55, 1.43, 7.18], "O68": [9.76, 8.74, 11.14], "O69": [8.99, 6.11, 3.79], "O70": [1.56, 5.66, 10.85], "O71": [0.67, 4.98, 2.42], "O72": [6.17, 1.0, 5.34], "Si73": [4.84, 1.78, 5.86], "Si74": [0.12, 2.5, 8.3], "Si75": [5.39, 4.18, 4.24], "Si76": [7.24, 8.97, 2.07], "Si77": [8.52, 4.61, 4.3], "Si78": [9.54, 4.05, 10.99], "Si79": [10.55, 1.3, 10.58], "Si80": [7.65, 9.83, 8.53], "Si81": [5.1, 3.08, 1.51], "Si82": [3.36, 6.64, 7.47], "Si83": [7.32, 6.81, 7.65], "Si84": [8.76, 3.23, 6.93], "Si85": [0.22, 9.81, 4.7], "Si86": [9.93, 8.02, 0.87], "Si87": [3.86, 6.85, 4.49], "Si88": [8.87, 9.81, 4.64], "Si89": [1.6, 1.04, 0.66], "Zr90": [2.65, 11.39, 4.5], "Zr91": [10.99, 9.79, 9.79], "Zr92": [1.9, 8.35, 1.93], "Zr93": [1.38, 11.11, 7.67], "Zr94": [9.2, 6.89, 10.25], "Zr95": [5.49, 4.02, 8.0], "Zr96": [1.93, 4.5, 0.93], "Zr97": [0.52, 5.55, 8.96], "Zr98": [2.58, 10.75, 10.82], "Zr99": [4.62, 11.22, 1.19], "Zr100": [10.51, 8.03, 7.04], "Zr101": [10.24, 4.96, 2.11], "Zr102": [5.49, 8.12, 9.6], "Zr103": [6.39, 4.79, -0.94], "Zr104": [2.58, 7.43, 10.82], "Zr105": [4.42, 9.31, 6.1], "Zr106": [7.33, 7.28, 4.37], "Zr107": [5.13, 11.56, 9.09], "As108": [7.61, 0.58, 5.95]}}, "gap_in_hse06_ev": 5.68, "gap_in_r2scan_ev": 4.44, "levels": [{"charges": "+1/0", "above_valence_edge_in_hse06_ev": 3.46, "below_conduction_edge_in_hse06_ev": 2.22, "above_valence_edge_in_r2scan_ev": 2.51}, {"charges": "0/−1", "above_valence_edge_in_hse06_ev": 1.71, "below_conduction_edge_in_hse06_ev": 3.96, "above_valence_edge_in_r2scan_ev": 0.88}, {"charges": "+1/−1", "above_valence_edge_in_hse06_ev": 2.58, "below_conduction_edge_in_hse06_ev": 3.09, "above_valence_edge_in_r2scan_ev": 1.7}], "vertical_levels": [{"from_charge": "0", "to_charge": "+1", "above_valence_edge_in_hse06_ev": 0.59, "below_conduction_edge_in_hse06_ev": 5.09}, {"from_charge": "0", "to_charge": "−1", "above_valence_edge_in_hse06_ev": 4.28, "below_conduction_edge_in_hse06_ev": 1.4}, {"from_charge": "−1", "to_charge": "0", "above_valence_edge_in_hse06_ev": 0.26, "below_conduction_edge_in_hse06_ev": 5.42}], "u_by_charge_in_hse06_ev": {"0": -1.74}, "states_in_hse06": [{"charge": "+1", "unpaired_electrons": 0, "lowest_of_the_charges_tried_at_fermi_levels": "below 2.58 eV", "formation_energy_in_r2scan_ev": 4.15, "correction_included_in_hse06_ev": 0.29, "bonds_of_the_added_As": "O at 1.70, O at 1.70, O at 1.71, O at 1.77, O at 1.94 Å", "unpaired_electrons_tried_in_either_method": [0], "starts": {"HSE06": 1, "r²SCAN": 9}, "largest_force_ev_per_angstrom": 0.05, "relaxed_positions_of_atoms_that_moved_over_0.15_angstrom": {"O1": [0.89, 11.05, 5.6], "O4": [6.9, 8.27, 8.06], "O5": [6.31, 5.84, 8.63], "O6": [3.54, 11.18, 8.88], "O9": [8.67, 11.34, 5.41], "O10": [3.36, 10.39, 6.2], "O11": [9.98, 2.47, 7.46], "O12": [5.17, 8.07, 4.84], "O17": [3.87, 9.04, 10.52], "O18": [7.53, 11.75, 8.14], "O21": [3.3, 1.52, 5.07], "O22": [7.02, 4.84, 4.19], "O23": [6.83, 7.53, 2.56], "O25": [6.36, 10.09, 9.41], "O30": [4.56, 5.57, 4.26], "O34": [9.35, 3.66, 3.34], "O35": [4.31, 10.84, 3.69], "O37": [0.11, 1.86, 9.66], "O38": [1.9, 0.89, 2.16], "O39": [9.08, 9.58, 8.31], "O40": [11.71, 9.7, 7.75], "O42": [4.4, 7.8, 8.03], "O44": [1.17, 11.01, 9.69], "O45": [6.77, 10.19, 6.6], "O46": [7.64, 9.54, 3.72], "O49": [7.95, 2.03, 5.74], "O53": [2.79, 11.89, 0.29], "O54": [0.05, 0.4, 0.2], "O56": [5.38, 3.67, 9.89], "O57": [4.61, 0.13, 10.7], "O58": [10.12, 11.44, 10.44], "O59": [1.35, 2.67, 0.31], "O62": [5.0, 1.49, 1.23], "O64": [9.38, 2.48, 10.58], "O65": [0.73, 3.79, 8.11], "O67": [0.89, 1.29, 7.18], "O69": [9.09, 6.13, 3.9], "O72": [5.75, 0.75, 5.23], "Si73": [4.64, 1.9, 5.81], "Si74": [0.07, 2.33, 8.12], "Si75": [5.5, 4.29, 4.26], "Si77": [8.65, 4.61, 4.39], "Si80": [7.49, 9.86, 8.17], "Si84": [8.64, 3.07, 6.85], "Si87": [3.88, 7.0, 4.63], "Si89": [1.47, 1.11, 0.59], "Zr90": [2.5, 11.61, 4.39], "Zr93": [1.67, 11.0, 7.69], "Zr98": [2.68, 10.68, 10.93], "Zr99": [4.61, 11.17, 1.47], "Zr105": [5.01, 10.0, 5.37], "Zr106": [7.5, 7.29, 4.44], "Zr107": [5.27, 11.82, 9.41], "As108": [7.35, 0.45, 5.91]}}, {"charge": "0", "unpaired_electrons": 1, "carriers": "on or beside the defect", "formation_energy_in_r2scan_ev": 6.66, "bonds_of_the_added_As": "O at 1.72, O at 1.74, O at 1.78, O at 2.10, O at 2.25 Å", "atoms_with_most_spin": [{"atom": "As108", "spin": 0.42}, {"atom": "O72", "spin": 0.18, "from_the_added_atom_angstrom": 2.1, "bonds": "Si at 1.64, As at 2.10, Zr at 2.23 Å"}, {"atom": "O9", "spin": 0.16, "from_the_added_atom_angstrom": 1.8, "bonds": "Si at 1.61, As at 1.78 Å"}], "other_minima": [{"uncorrected_energy_over_this_in_hse06_ev": 0.18, "unpaired_electrons": 1}], "unpaired_electrons_tried_in_either_method": [1], "starts": {"HSE06": 2, "r²SCAN": 17}, "largest_force_ev_per_angstrom": 0.04, "relaxed_positions_of_atoms_that_moved_over_0.15_angstrom": {"O1": [0.86, 11.05, 5.56], "O2": [3.65, 3.85, 1.17], "O3": [10.42, 10.1, 3.75], "O4": [6.95, 8.19, 8.09], "O5": [6.3, 5.79, 8.63], "O6": [3.49, 11.14, 8.85], "O7": [3.88, 5.14, 7.63], "O9": [9.09, 11.17, 5.64], "O10": [3.28, 10.37, 6.18], "O11": [9.92, 2.52, 7.56], "O12": [5.2, 8.08, 4.82], "O15": [11.69, 8.57, 5.39], "O16": [4.59, 1.94, 7.59], "O17": [3.89, 9.05, 10.5], "O18": [7.55, 11.64, 7.9], "O19": [10.09, 3.66, 0.67], "O21": [3.03, 1.55, 5.2], "O22": [6.99, 4.48, 4.26], "O23": [6.87, 7.66, 2.59], "O25": [6.34, 10.09, 9.26], "O26": [9.01, 4.4, 6.0], "O28": [5.09, 3.13, 3.16], "O30": [4.64, 5.57, 4.3], "O33": [1.56, 9.75, 3.57], "O34": [9.47, 3.72, 3.47], "O35": [4.3, 10.89, 3.68], "O36": [6.33, 10.13, 1.55], "O38": [1.87, 0.91, 2.16], "O39": [9.08, 9.51, 8.26], "O40": [11.72, 9.69, 7.73], "O42": [4.41, 7.79, 8.02], "O43": [9.0, 8.49, 5.46], "O44": [1.14, 11.02, 9.67], "O45": [6.8, 9.9, 6.43], "O46": [7.75, 9.68, 3.72], "O49": [8.1, 2.05, 5.65], "O53": [2.77, 11.88, 0.29], "O54": [0.04, 0.37, 0.21], "O57": [4.59, 0.12, 10.65], "O58": [10.09, 11.44, 10.43], "O59": [1.29, 2.66, 0.3], "O60": [7.33, 3.35, 7.76], "O62": [4.98, 1.51, 1.17], "O65": [0.7, 3.79, 8.13], "O66": [8.83, 6.55, 8.22], "O67": [0.78, 1.29, 7.18], "O69": [8.88, 6.13, 3.91], "O72": [5.39, 0.61, 5.51], "Si73": [4.41, 1.85, 5.94], "Si74": [0.03, 2.34, 8.15], "Si76": [7.4, 9.12, 2.14], "Si77": [8.6, 4.61, 4.46], "Si80": [7.5, 9.84, 8.01], "Si83": [7.32, 6.65, 7.71], "Si84": [8.61, 3.08, 6.85], "Si85": [0.39, 9.7, 4.69], "Si87": [3.94, 7.0, 4.61], "Si88": [9.11, 9.91, 4.64], "Si89": [1.45, 1.11, 0.58], "Zr90": [2.49, 11.63, 4.39], "Zr93": [1.63, 11.03, 7.66], "Zr99": [4.62, 11.17, 1.46], "Zr105": [4.99, 10.07, 5.42], "Zr106": [7.43, 7.46, 4.51], "Zr107": [5.23, 11.8, 9.34], "As108": [7.48, 0.45, 5.67]}}, {"charge": "−1", "unpaired_electrons": 0, "carriers": "on or beside the defect", "lowest_of_the_charges_tried_at_fermi_levels": "above 2.58 eV", "formation_energy_in_r2scan_ev": 7.55, "correction_included_in_hse06_ev": 0.03, "bonds_of_the_added_As": "O at 1.75, O at 1.77, O at 1.79 Å", "unpaired_electrons_tried_in_either_method": [0, 2], "starts": {"HSE06": 1, "r²SCAN": 29}, "largest_force_ev_per_angstrom": 0.044, "relaxed_positions_of_atoms_that_moved_over_0.15_angstrom": {"O1": [0.83, 11.13, 5.52], "O2": [3.64, 3.84, 1.1], "O3": [10.37, 10.24, 3.74], "O4": [7.09, 8.08, 8.24], "O5": [6.21, 5.81, 8.69], "O6": [3.48, 11.15, 8.78], "O7": [3.85, 5.12, 7.63], "O9": [8.76, 11.3, 5.49], "O10": [3.23, 10.38, 6.12], "O11": [10.0, 2.9, 7.77], "O12": [5.13, 8.1, 4.79], "O13": [10.86, 7.66, 9.15], "O15": [11.7, 8.64, 5.3], "O16": [4.64, 1.91, 7.6], "O17": [3.88, 9.03, 10.45], "O19": [10.06, 3.62, 0.71], "O21": [3.01, 1.55, 5.23], "O22": [6.98, 4.35, 4.3], "O23": [6.81, 7.7, 2.66], "O25": [6.24, 9.99, 9.13], "O26": [9.03, 4.53, 5.98], "O28": [4.99, 3.15, 3.16], "O30": [4.65, 5.57, 4.32], "O33": [1.52, 9.81, 3.5], "O34": [9.47, 3.84, 3.5], "O35": [4.29, 10.91, 3.61], "O38": [1.9, 0.95, 2.14], "O39": [9.1, 9.47, 8.02], "O40": [11.76, 9.72, 7.68], "O42": [4.43, 7.76, 7.99], "O43": [9.04, 8.59, 5.38], "O44": [1.17, 11.04, 9.64], "O45": [6.73, 9.56, 6.36], "O46": [7.7, 9.76, 3.66], "O47": [5.03, 3.31, 5.69], "O49": [8.34, 2.0, 6.01], "O51": [7.11, 7.19, 10.73], "O53": [2.79, 11.88, 0.27], "O56": [5.34, 3.66, 9.94], "O58": [10.14, 11.45, 10.37], "O59": [1.27, 2.66, 0.28], "O65": [0.89, 3.85, 8.22], "O66": [8.82, 6.31, 8.31], "O67": [0.72, 1.37, 7.19], "O69": [8.71, 6.24, 3.94], "O72": [5.36, 0.52, 5.53], "Si73": [4.46, 1.77, 5.93], "Si76": [7.35, 9.11, 2.13], "Si77": [8.54, 4.72, 4.47], "Si80": [7.45, 9.74, 7.88], "Si83": [7.33, 6.54, 7.76], "Si85": [0.35, 9.8, 4.62], "Si87": [3.91, 7.0, 4.61], "Si88": [9.03, 10.03, 4.59], "Si89": [1.47, 1.1, 0.57], "Zr90": [2.51, 11.66, 4.38], "Zr91": [11.09, 9.78, 9.67], "Zr93": [1.64, 11.1, 7.61], "Zr96": [1.85, 4.48, 0.78], "Zr97": [0.4, 5.63, 8.89], "Zr99": [4.61, 11.16, 1.45], "Zr100": [10.57, 8.17, 6.91], "Zr105": [5.04, 10.17, 5.43], "Zr106": [7.3, 7.63, 4.63], "Zr107": [5.26, 11.74, 9.26], "As108": [8.94, 0.46, 6.56]}}]}